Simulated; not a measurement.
{"material": "amorphous SiO₂/largely crystalline HfO₂ with an oxide layer of 75% Ti and 25% Yb", "family": "dipole layers between amorphous silica and largely crystalline hafnia", "design": {"dopant": "Ti", "codopant": "Yb", "share": 25}, "added_cations_1e14_per_cm2": {"Ti": 5.44, "Yb": 1.81}, "method": "Learned potentials made this structure. NEP89 quenched the two films, and PET-MAD relaxed them, and then, with every mass set to 25 u, melted the middle of the stack at 5000 K, held it at 3200 K for 4.5 ps, cooled it to 1400 K in 9 ps and then to 100 K, and relaxed it. r²SCAN in VASP at 420 eV (PAW, Γ point, dipole correction) then relaxed it for up to 12 steps, towards 0.12 eV/Å. Atoms tagged 0 stayed where the potentials put them, and those tagged 2 moved as one body. A threshold shift is the vacuum step of a blank, which is the same stack with a layer of HfO₂, less this stack's. The learned potential is poor for open 4f shells, so it melted Lu in place of Yb, and only the DFT relaxation tells the two apart. There Yb is trivalent, with its 4f electrons held in the core, so their levels are left out of the gap. Our DFT code has no PAW file of Eu, Gd or Yb with 4f in the core, so VASP calculated these cells. The undoped ones are our DFT code's.", "check_against_measurements": "This method missed its check: for six elements, differences between mean shifts were 0.32 V off, where 0.25 was allowed and predicting no change gives 0.44. That supports a large change's direction, and not its size. The other quantities are unchecked. Measured with Ti alone, in other stacks: about +0.25 V for 1 nm of its oxide (Maeng et al., Applied Physics Letters 96, 082905, 2010). No measured shift was compared for Yb.", "limits": "There is no silicon channel, gate metal or fixed charge, and the layer was put at the interface by hand. The potentials have no explicit long-range electrostatics. PET-MAD's energies favour large dipoles more than r²SCAN's do, so it probably exaggerates differences between layers. The slab's free faces can set its gap. The melt's height is fixed by an assumed volume for each oxide, which the added thickness mostly repeats.", "note": "This is one small glass. Its step scatters from glass to glass by 0.6 to 1.2 V, depending on the layer, so only the mean of many is a prediction. A state's shares are of its weight inside VASP's PAW spheres, and another division would give other shares.", "zero_of_the_shifts": "The blank only adds HfO₂ to HfO₂, which should shift nothing, yet its vacuum step lies 0.26 ± 0.05 V from that of the stack with no layer, for an unknown cause. So the zero of these shifts is unsure by about that much, and those from the blank were mostly more negative than the measured ones. This layer's mean shift is negative from the blank and positive from the stack with no layer, so the calculation doesn't show which way it moves a threshold.", "threshold_shift_of_all_cells_V": {"mean": -0.087, "standard_error": 0.07, "cells": 126, "mean_from_the_stack_with_no_layer": 0.182}, "r2SCAN": {"vacuum_step_hafnia_less_silica_eV": -1.361, "slab_gap_eV": 3.038, "highest_filled_state_shares": {"Si": 0.01, "O": 0.94, "Hf": 0.0, "Ti": 0.03, "Yb": 0.02}, "lowest_empty_state_shares": {"Si": 0.0, "O": 0.07, "Hf": 0.02, "Ti": 0.9, "Yb": 0.01}, "threshold_shift_V": -0.661, "largest_force_left_eV_per_angstrom": 0.178, "dopants": {"Ti": {"effective_coordination_number": 3.89, "oxygen_bond_angstrom": 1.853, "share_of_its_oxygens_on_Si": 0.32, "share_of_its_oxygens_on_Hf": 0.55}, "Yb": {"effective_coordination_number": 4.56, "oxygen_bond_angstrom": 2.183, "share_of_its_oxygens_on_Si": 0.67, "share_of_its_oxygens_on_Hf": 0.11}}, "Si_O_Si_bridges": 42, "oxygens_on_one_Si": 12, "O_O_bonds": 0}, "structure_from_the_learned_potentials": {"cell_angstrom": [10.5, 10.5, 29.0], "elements": "Si O Si O Si O Si Si O O O Si O Si O O O Si O O O O Si O Si O O O O Si O O O O O O Si Si Si Si Si O O O O O Si O O O O O O O O O Si O O O Si Si O O O Si O Si O O Si Si O O Hf Hf O O Hf O Hf O O O O Hf Hf O Hf O Hf O O Hf O O O O O Hf O Hf O O O O Hf O O O O Hf O O Hf O O Hf Hf O O Hf O Hf Hf O Hf O O O Hf O O O Hf O O O O O O Hf Hf O Ti Ti O O O O O O O Ti Ti O Yb O Yb O O Ti O O O Ti O", "tags": "01010000111111011111110110011001001011101000011110000010000101001101001012122112212112211222111221112121111122121111221112221212122122122212122211111111111111111111111", "positions_angstrom": [[3.743, 9.258, 7.255], [5.36, 3.735, 10.777], [0.996, 9.025, 6.414], [3.875, 1.575, 10.725], [5.669, 6.847, 7.421], [3.729, 0.395, 7.468], [1.188, 6.043, 6.094], [9.689, 3.949, 5.863], [6.326, 10.106, 11.008], [0.781, 9.134, 12.676], [7.285, 4.055, 12.377], [8.698, 1.387, 9.34], [1.224, 7.808, 10.333], [1.383, 3.71, 10.763], [6.398, 7.084, 8.846], [2.318, 6.989, 12.545], [6.18, 1.909, 15.256], [5.681, 4.212, 12.288], [0.28, 4.482, 9.868], [8.929, 0.279, 10.491], [9.904, 9.555, 17.895], [9.595, 2.916, 12.645], [3.985, 4.706, 6.216], [7.379, 1.502, 12.744], [0.255, 3.681, 13.469], [5.349, 4.508, 5.29], [6.988, 3.467, 7.123], [8.431, 2.683, 10.339], [0.657, 2.56, 14.585], [10.188, 5.199, 8.528], [9.614, 4.097, 7.49], [8.299, 8.816, 12.2], [8.946, 6.193, 8.813], [3.477, 3.138, 6.454], [2.847, 3.944, 10.077], [4.702, 2.614, 8.536], [4.921, 2.89, 14.923], [8.552, 7.22, 12.291], [4.177, 3.014, 9.984], [4.295, 1.884, 7.151], [8.162, 2.741, 11.962], [2.595, 9.152, 6.106], [4.532, 5.652, 7.466], [8.241, 4.316, 5.157], [0.747, 9.041, 8.024], [1.237, 2.085, 10.832], [0.989, 7.744, 11.962], [8.199, 8.617, 9.607], [10.127, 6.848, 12.136], [8.18, 1.117, 6.119], [0.695, 7.567, 5.747], [9.844, 1.242, 8.129], [0.072, 10.287, 5.925], [0.232, 5.026, 5.276], [1.953, 10.286, 10.109], [2.716, 5.594, 5.69], [6.854, 4.629, 5.972], [5.634, 1.477, 6.339], [7.288, 1.22, 8.53], [4.997, 3.042, 13.268], [9.772, 1.103, 6.477], [7.846, 9.615, 10.851], [5.046, 8.304, 6.918], [3.22, 8.6, 8.648], [7.71, 6.518, 11.085], [7.824, 7.06, 9.562], [6.85, 6.189, 6.482], [1.755, 8.911, 9.298], [0.929, 5.877, 7.705], [10.278, 2.436, 5.679], [2.377, 0.945, 11.116], [7.044, 1.832, 7.034], [4.805, 1.022, 17.594], [3.064, 3.081, 21.83], [6.698, 1.612, 17.241], [1.815, 6.573, 23.416], [5.918, 4.827, 23.84], [9.727, 3.494, 18.163], [4.256, 10.021, 19.0], [0.668, 4.824, 23.843], [1.815, 3.075, 23.416], [9.687, 1.425, 20.196], [8.313, 3.074, 21.831], [4.186, 1.331, 20.135], [7.278, 10.092, 16.359], [9.727, 8.323, 22.312], [7.065, 3.075, 23.417], [6.695, 7.367, 16.341], [8.446, 2.96, 19.585], [0.67, 8.324, 23.837], [4.477, 8.327, 22.312], [5.592, 10.077, 22.027], [1.972, 7.365, 15.989], [2.76, 1.231, 16.806], [9.251, 4.916, 20.161], [0.67, 1.326, 23.839], [8.312, 6.578, 21.83], [3.954, 5.891, 17.662], [9.715, 7.683, 15.809], [8.079, 6.856, 19.782], [3.111, 4.829, 23.788], [0.218, 5.32, 18.63], [0.341, 6.572, 22.027], [6.892, 3.431, 18.158], [4.229, 8.227, 20.01], [0.718, 1.572, 17.007], [8.923, 10.09, 19.661], [0.945, 4.777, 16.825], [0.343, 3.076, 22.026], [3.061, 10.074, 21.829], [8.562, 1.948, 16.094], [9.728, 4.823, 22.313], [10.222, 4.93, 14.334], [3.006, 5.225, 14.736], [6.268, 5.305, 17.139], [2.437, 10.08, 18.303], [8.362, 1.329, 23.788], [1.814, 10.074, 23.414], [1.207, 8.771, 17.177], [9.234, 6.708, 18.178], [3.566, 2.06, 15.207], [9.728, 1.326, 22.313], [5.919, 1.325, 23.842], [7.063, 6.576, 23.415], [3.261, 3.192, 19.764], [3.112, 8.325, 23.787], [3.281, 6.444, 19.539], [3.112, 1.327, 23.782], [5.199, 4.183, 15.832], [8.359, 4.826, 23.785], [4.477, 4.827, 22.313], [4.38, 4.771, 20.171], [8.363, 8.326, 23.788], [8.312, 10.077, 21.831], [8.326, 8.459, 17.044], [5.591, 3.076, 22.028], [3.062, 6.576, 21.83], [5.92, 8.328, 23.839], [1.831, 4.769, 19.734], [0.339, 10.074, 22.027], [1.574, 7.094, 18.567], [4.48, 1.325, 22.311], [7.066, 10.076, 23.417], [5.591, 6.578, 22.025], [9.04, 6.096, 15.065], [3.676, 6.465, 13.59], [4.48, 7.775, 14.551], [5.028, 5.613, 12.671], [9.595, 8.308, 20.306], [6.545, 6.0, 18.97], [1.801, 10.095, 15.766], [7.492, 8.717, 18.948], [4.676, 9.074, 17.136], [5.573, 8.757, 15.642], [7.716, 0.626, 14.581], [9.288, 0.05, 14.297], [0.931, 0.216, 13.942], [2.717, 0.581, 12.641], [5.311, 0.619, 12.472], [8.022, 5.109, 16.15], [6.092, 10.008, 14.149], [10.204, 2.78, 16.381], [2.814, 2.834, 17.935], [7.55, 1.053, 19.0], [8.008, 6.666, 13.704], [2.506, 5.737, 16.393], [1.333, 4.154, 12.334]]}, "structure_after_r2SCAN": {"cell_angstrom": [10.5, 10.5, 29.0], "elements": "Si O Si O Si O Si Si O O O Si O Si O O O Si O O O O Si O Si O O O O Si O O O O O O Si Si Si Si Si O O O O O Si O O O O O O O O O Si O O O Si Si O O O Si O Si O O Si Si O O Hf Hf O O Hf O Hf O O O O Hf Hf O Hf O Hf O O Hf O O O O O Hf O Hf O O O O Hf O O O O Hf O O Hf O O Hf Hf O O Hf O Hf Hf O Hf O O O Hf O O O Hf O O O O O O Hf Hf O Ti Ti O O O O O O O Ti Ti O Yb O Yb O O Ti O O O Ti O", "tags": "01010000111111011111110110011001001011101000011110000010000101001101001012122112212112211222111221112121111122121111221112221212122122122212122211111111111111111111111", "positions_angstrom": [[3.743, 9.258, 7.255], [5.435, 3.826, 10.726], [0.996, 9.025, 6.414], [3.957, 1.668, 10.752], [5.669, 6.847, 7.421], [3.729, 0.395, 7.468], [1.188, 6.043, 6.094], [9.689, 3.949, 5.863], [6.349, 10.131, 11.07], [0.827, 9.268, 12.646], [7.422, 4.181, 12.252], [8.707, 1.398, 9.327], [1.197, 7.887, 10.353], [1.45, 3.775, 10.752], [6.398, 7.084, 8.846], [2.452, 7.196, 12.524], [6.533, 2.177, 15.228], [5.827, 4.384, 12.199], [0.31, 4.483, 9.853], [8.933, 0.309, 10.494], [10.292, 9.777, 17.735], [9.685, 3.027, 12.595], [3.985, 4.706, 6.216], [7.464, 1.614, 12.674], [0.407, 3.664, 13.425], [5.349, 4.508, 5.29], [6.988, 3.467, 7.123], [8.509, 2.728, 10.278], [0.951, 2.477, 14.376], [10.188, 5.199, 8.528], [9.614, 4.097, 7.49], [8.357, 8.835, 12.196], [8.946, 6.193, 8.813], [3.477, 3.138, 6.454], [2.904, 4.012, 10.052], [4.702, 2.614, 8.536], [5.226, 3.118, 14.919], [8.625, 7.243, 12.297], [4.236, 3.089, 9.976], [4.295, 1.884, 7.151], [8.263, 2.836, 11.898], [2.595, 9.152, 6.106], [4.532, 5.652, 7.466], [8.241, 4.316, 5.157], [0.747, 9.041, 8.024], [1.351, 2.144, 10.913], [1.055, 7.854, 11.993], [8.177, 8.66, 9.588], [10.231, 6.905, 12.287], [8.18, 1.117, 6.119], [0.695, 7.567, 5.747], [9.844, 1.242, 8.129], [0.072, 10.287, 5.925], [0.232, 5.026, 5.276], [2.031, 10.355, 10.077], [2.716, 5.594, 5.69], [6.854, 4.629, 5.972], [5.634, 1.477, 6.339], [7.288, 1.22, 8.53], [5.19, 3.289, 13.27], [9.772, 1.103, 6.477], [7.865, 9.638, 10.863], [5.046, 8.304, 6.918], [3.22, 8.6, 8.648], [7.815, 6.558, 11.07], [7.838, 7.091, 9.543], [6.85, 6.189, 6.482], [1.764, 8.958, 9.302], [0.929, 5.877, 7.705], [10.278, 2.436, 5.679], [2.48, 0.978, 11.124], [7.044, 1.832, 7.034], [5.204, 1.225, 17.579], [3.547, 3.371, 21.725], [7.054, 1.861, 17.218], [2.298, 6.863, 23.311], [6.401, 5.118, 23.735], [10.092, 3.828, 18.013], [4.612, 10.338, 19.035], [1.152, 5.114, 23.738], [2.299, 3.365, 23.311], [10.122, 1.707, 20.091], [8.796, 3.365, 21.726], [4.655, 1.646, 20.081], [7.555, 10.298, 16.318], [10.21, 8.613, 22.207], [7.548, 3.366, 23.312], [6.934, 7.63, 16.4], [8.883, 3.243, 19.472], [1.154, 8.614, 23.732], [4.961, 8.617, 22.207], [6.075, 10.367, 21.922], [2.242, 7.641, 16.032], [3.093, 1.47, 16.795], [9.761, 5.18, 20.073], [1.154, 1.616, 23.734], [8.795, 6.868, 21.725], [4.405, 6.22, 17.627], [9.794, 7.787, 15.537], [8.615, 7.128, 19.679], [3.594, 5.119, 23.683], [0.692, 5.581, 18.541], [0.824, 6.862, 21.922], [7.231, 3.658, 18.157], [4.69, 8.517, 19.967], [1.119, 1.94, 16.917], [9.374, 10.362, 19.536], [1.496, 5.076, 16.806], [0.826, 3.366, 21.921], [3.545, 10.365, 21.724], [8.9, 2.166, 16.061], [10.211, 5.114, 22.208], [10.391, 4.69, 14.584], [3.315, 5.466, 14.608], [6.524, 5.552, 17.201], [2.775, 10.436, 18.391], [8.845, 1.619, 23.683], [2.297, 10.364, 23.308], [1.668, 9.055, 17.317], [9.762, 6.986, 18.065], [3.917, 2.209, 15.182], [10.211, 1.616, 22.208], [6.403, 1.616, 23.737], [7.547, 6.866, 23.31], [3.713, 3.502, 19.683], [3.596, 8.616, 23.682], [3.719, 6.747, 19.523], [3.595, 1.617, 23.676], [5.47, 4.395, 15.866], [8.842, 5.117, 23.68], [4.961, 5.117, 22.208], [4.848, 5.066, 20.077], [8.846, 8.616, 23.683], [8.795, 10.367, 21.726], [8.666, 8.68, 16.909], [6.075, 3.366, 21.923], [3.546, 6.866, 21.725], [6.404, 8.618, 23.734], [2.299, 5.055, 19.666], [0.822, 10.365, 21.922], [2.029, 7.426, 18.647], [4.963, 1.616, 22.206], [7.549, 10.366, 23.312], [6.074, 6.868, 21.92], [9.226, 6.151, 14.972], [3.923, 6.711, 13.464], [4.712, 7.939, 14.56], [5.225, 5.833, 12.488], [10.083, 8.61, 20.205], [7.068, 6.246, 18.952], [2.143, 10.313, 15.832], [7.971, 8.957, 18.862], [4.831, 9.304, 17.149], [5.784, 8.956, 15.683], [7.879, 0.778, 14.52], [9.465, 0.165, 14.285], [1.141, 0.265, 14.008], [2.895, 0.557, 12.626], [5.378, 0.729, 12.491], [8.237, 5.36, 16.202], [6.242, 10.195, 14.172], [10.488, 3.052, 16.216], [3.277, 3.087, 17.883], [8.018, 1.31, 18.89], [8.056, 6.594, 13.659], [2.969, 6.048, 16.308], [1.396, 4.305, 12.297]]}, "run_times": ["melt and quench of 2 cells with the learned potential PET-MAD, 64 runs (167 atoms): 2,597 to 5,814 s each on 4 vCPUs (AMD EPYC, Intel Xeon).", "r²SCAN relaxation in VASP, 128 runs (167 atoms): 1,083 to 16,173 s each on 16 vCPUs (AMD EPYC, Intel Xeon).", "HSE06 single point in VASP, 4 runs (167 atoms): 1,856 to 2,210 s each on 16 vCPUs (AMD EPYC, Intel Xeon)."]}